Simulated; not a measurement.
{"formula": "Nb5S8", "space_group": "C2/m", "property": "plasma frequency and Fermi velocity", "method": {"name": "r²SCAN+rVV10", "program": "The DFT code and BoltzTraP2 26.3.1", "known_error": "In our tests on 28 metals, its plasma frequencies missed the measured ones by 13% in the median and were mostly too high, most of all in the magnets Fe and FeSn, at 1.7 and 2.6 times the measured."}, "notes": ["BoltzTraP2 interpolated the bands from 1711 irreducible k-points. The sums over the Fermi surface are at 300 K, without spin–orbit coupling. The plasma frequency is Drude's, unscreened. All electrons are taken to have one mean free path λ, which isn't calculated. Correlations that make electrons heavier are left out.", "These are the figures of the magnetic order that is given, and can change much with that order.", "The remaining notes are on the crystal's structure and ground state.", "r²SCAN+rVV10 can give a metal moments that are too large, or that the real one lacks, and can choose the wrong order."], "structure": {"cell": {"a": 25.383, "b": 3.305, "c": 5.791, "beta": 102.48}, "sites": [["Nb", "2a", 0, 0, 0], ["Nb", "4i", 0.13, 0, 0.1308], ["Nb", "4i", 0.3708, 0, 0.361], ["S", "4i", 0.0648, 0, 0.7383], ["S", "4i", 0.1924, 0, 0.8612], ["S", "4i", 0.3085, 0, 0.6391], ["S", "4i", 0.4358, 0, 0.7555]], "relaxed_in": "r²SCAN+rVV10", "starting_structure": "a guess, made by putting other elements into another crystal's structure, and relaxing or resizing it with learned potentials"}, "values": {"plasma_frequency_eV": 1.69, "rms_fermi_velocity_1e5_m_per_s": 2.79, "resistivity_times_mean_free_path_1e-16_ohm_m2": 51.1, "lowest_plasma_frequency_eV": 1.16, "highest_plasma_frequency_eV": 2.22, "resistivity_times_mean_free_path_along_best_axis_1e-16_ohm_m2": 30.4, "resistivity_times_mean_free_path_along_worst_axis_1e-16_ohm_m2": 113}, "ground_state": {"method": "r²SCAN+rVV10", "program": "dft", "energy_above_hull_meV_per_atom": 40, "magnetic_order": "antiferromagnetic"}, "notes_on_the_results": {"notes": ["The plasma frequency is 2.22 eV at 4° from c, 1.51 along b and 1.16 at 4° from the normal to the bc plane, with a root mean square of 1.69. On their own k-mesh, these sums have 0.26 states per eV and atom at the Fermi level.", "The resistivity times λ is 30.4 × 10⁻¹⁶ Ω m² at 4° from c, 59.0 along b and 113 at 4° from the normal to the bc plane, with a harmonic mean of 51.1.", "The remaining notes are on the crystal's structure and ground state.", "Another structure of this formula, one from the Materials Project in space group P312, lies 29 meV per atom below the crystal."]}, "run_times": {"this_property": ["r²SCAN+rVV10 single point with band energies, 11 runs (26 atoms, 216 k-points, spin-polarised): from 59 s (bands at 85 k-points) to 2.7 min (bands at 428 k-points) on 16 vCPUs (AMD EPYC), summing to 22 min.", "BoltzTraP2, band interpolation and Boltzmann transport, 4 runs (26 atoms): from 3 s (18 bands, 85 irreducible k-points) to 12 s (18 bands, 1,711 irreducible k-points) on 4 vCPUs (Intel Xeon), summing to 22 s.", "Together these used 5.9 vCPU-hours."]}}